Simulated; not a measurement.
{"step": "Ru(C6H6)(chd)* → Ru(cyclo[CH2CHCHCHCHCH])(C6H6)* + H*", "covered_by": "CH3CH(CH2)CH3*, 3 in the cell, or 1.9 a nm²", "abbreviations": {"CH3CH(CH2)CH3": "isobutyl, C4H9", "chd": "1,3-cyclohexadiene, C6H8", "C6H6": "benzene, C6H6"}, "face": "RuAl(100)", "about": "Part of a network of reactions for the thermal atomic layer deposition of RuAl on itself. The slab was cut from the crystal at rev-vdW-DF2's lattice (a = 2.993 Å), and is 8.8 Å thick, with its lowest 57% of atoms held and Al outermost. In rev-vdW-DF2 it had the lowest surface energy of 8 endings of 5 low-index faces that aren't polar, each in its smallest cell, at chemical potentials midway between those of the film's equilibria with its two neighbouring solids. In rev-vdW-DF2's tests of this slab with Cl, CO and an adatom, a finer k-mesh than the energies' moved an energy of adsorption by up to 0.02 eV (0.9%), a wider cell (where the site was the same) by 0.02 eV (0.9%), and more held layers by 0.02 eV (1.2%), where the percentages are of those energies' mean size.", "method": "Plane-wave PAW DFT in our DFT code. rev-vdW-DF2 made the structures and vibrations, from starts that learned potentials proposed, and r²SCAN+rVV10, optB88-vdW and RPBE are single points on those structures. optB88-vdW is close kin to rev-vdW-DF2, so their agreement shows little. RPBE has no dispersion, so it binds large fragments too weakly, to the slab and to each other. A star marks what is adsorbed. Energies are electronic, with no zero-point energy unless they say so. PET-MAD ran with D3 dispersion. The slab is Al72Ru54, with its lowest 72 atoms held, in a cell of 1.61 nm² by 30 Å, with a dipole correction. Its k-mesh is 2×2 shifted for structures and 3×3 for energies, which are extrapolated from a Gaussian smearing of 0.2 eV. Each energy had a search for lower electronic states. rev-vdW-DF2's also tested for a magnet, and the other methods have spin only where it found one. In a bond or a structure the slab's atoms are marked (s) and the layer's (l), and z is from the slab's highest atom under the layer alone. Atoms count as bonded within 1.22 times the sum of their covalent radii plus 0.1 Å, and hollows of different stacking aren't told apart. Wavenumbers are with the slab held still, so by the reduced mass the stretch of a bond to one of its atoms is too low, by up to about half where that atom is much the lighter. The layer is held still too, so the stretch of a heavy atom's bond to one of its light atoms can be several times too low. The layer's copies are spectators, and whatever the equation names is added to them. Every structure has that same count, which stay whole on the slab but are arranged anew, and its energy is taken against the layer alone, as its own search arranged it, which needn't be the lowest way. What is added can squeeze the spectators into the rest of a small cell, which can cost more than on a wide face at this coverage. Only a metal atom that is added, bare or in a complex, may bond to spectators, and not if one of its ligands is their like. Any other bond to one counts as another species, and so as another step. Whether such a layer would form, or last at a process's temperature, isn't tested here. Each reactant and product is at its lowest found, in a cell of its own with the whole layer. But Ru(C6H6)(chd)* was sought by landing the free molecule, so a lower form may lie behind a barrier. A path may pass through such a form, and the values still count from the given one.", "the_layer_alone_in_rev-vdW-DF2": {"copies_by_their_bonds": {"C to 1 Al": 3}}, "search": "The learned potential PET-MAD began 18 scans and 40 guesses with the bonds half made, tried tops in 112 further arrangements of the spectators, and refined the lowest. DFT tried 3 of its lowest paths, and a lower one may exist. Moves between sites, of the spectators too, are taken to be faster than the step.", "known_errors": ["Against 15 barriers of small molecules on Ru, Rh, Ir and NiAl, derived from measurements (three are those of functionals that match molecular beams, one of them RPBE), the mean absolute error was 0.41 eV (46% of the mean size) in rev-vdW-DF2, 0.50 (55%) in r²SCAN+rVV10, 0.35 (39%) in optB88-vdW and 0.16 (18%) in RPBE. On average rev-vdW-DF2 put the 7 from the gas 0.56 eV (77%) too low, the 5 splittings on the surface 0.29 eV (31%) too low and the 3 recombinations 0.28 eV (22%) too high. In rev-vdW-DF2, 29 differences between them of over 0.2 eV (0.87 on average) were 58% off, and 86% had the right sign. So rev-vdW-DF2 missed our pass mark (0.2 eV and 25%, with differences under 50% off and 85% right in sign). RPBE met it. Trends between faces are barely tested. No measured case had a halogen, a precursor or a large ligand, or was on Mo or a silicide.", "In all 26 whole reactions that were checked against tabulated enthalpies (of metal halides, carbonyls and RuO₄), all four methods put the way from the gaseous precursor to the film too far uphill, by a mean 1.6 to 1.9 eV a molecule (47% to 57% of the mean size). Their spread doesn't show this error, and how it's shared among the steps is unknown.", "That check is of clean faces. Among spectators only two values were checked, water's binding among O on Ru and CO's barrier to burning among O on Rh (with 0.44 of a layer, against the measured 0.5), and the mean absolute error was 0.18 eV (20% of the mean size) in rev-vdW-DF2, 0.33 (37%) in r²SCAN+rVV10, 0.18 (21%) in optB88-vdW and 0.27 (30%) in RPBE. These are too few for a pass.", "A lower arrangement may exist. A fragment that is no step's reactant has seldom had such a start.", "Of 161 random states and tops on covered faces, a search twice as long from another seed found one lower by over 0.1 eV for 29 (18%), by 1.12 eV at most, and only a higher one for 25. It found one for 1 of the 2 that had none.", "In 14 random cases with no spin in the narrower cells, VASP's r²SCAN+rVV10 gave the saddles' heights over their two ends within 0.008 eV of this program's on average (1.0% of their mean size), and 0.04 eV at worst."], "outcome": "The top is a saddle that was converged on DFT's forces, with a negative curvature along its mode. DFT relaxations from its two sides gave the structures before and after it. Those could stop at 0.05 eV/Å, so either may be a shelf and no true minimum.", "top_above_the_reactants_eV": {"covered": {"rev-vdW-DF2": 1.09, "optB88-vdW": 1.15}, "clean": {"rev-vdW-DF2": 0.76, "r²SCAN+rVV10": 0.98, "optB88-vdW": 0.8, "RPBE": 1.12}}, "top_above_the_free_molecule_eV": {"covered": {"rev-vdW-DF2": 0.31, "r²SCAN+rVV10": 0.28, "optB88-vdW": 0.17, "RPBE": 1.92, "range": "1.75 eV, 261% of their mean size (0.14 eV without RPBE)", "signs": "agree"}, "clean": {"rev-vdW-DF2": 0.12, "r²SCAN+rVV10": 0.3, "optB88-vdW": 0.05, "RPBE": 1.33}}, "rise_of_the_top_from_the_clean_face_eV": {"rev-vdW-DF2": 0.19, "r²SCAN+rVV10": -0.02, "optB88-vdW": 0.12, "RPBE": 0.59, "range": "0.61 eV, 265% of their mean size (0.21 eV without RPBE)", "signs": "too near zero to tell"}, "rates": {"about": "By transition-state theory, at kT/h over the highest in free energy of the top and the two sides, with no tunnelling, diffusion or count of equivalent paths. Where two fragments meet, a constant is per site, and is to be multiplied by both coverages. The adsorbate's atoms vibrate harmonically on a rigid slab, with imaginary modes and those under 50 cm⁻¹ raised to that, which understates the entropy of what is loosely bound. They leave out the layer's own vibrations and the entropy of its arrangements. The products apart have no energy here, so no rise to them is counted.", "°C": [200, 300, 400], "forward": {"rev-vdW-DF2_zero_point_change_to_the_top_eV": -0.12, "rev-vdW-DF2_prefactor_over_the_top_at_300_°C_per_s": "9.9e+12", "log10_rate_constant_per_s": {"rev-vdW-DF2": [2.5, 4.4, 5.7], "r²SCAN+rVV10": [4.1, 5.7, 6.8], "optB88-vdW": [2.0, 3.9, 5.3], "RPBE": [0.8, 3.0, 4.5], "range": [3.3, 2.7, 2.3], "range_without_RPBE": [2.1, 1.8, 1.5]}}, "from_the_gas": {"about": "Of an ideal gas that is trapped at every collision, and then either leaves or takes this step, on 15 sites a nm². It assumes a free way to where the path begins, which may be a ready hole in the layer, so the real chance may be orders of magnitude lower.", "collisions_per_site_and_s_at_10_Pa": [5000.0, 4600.0, 4200.0], "log10_chance_per_collision_if_the_way_in_is_free": {"rev-vdW-DF2": [-7.4, -6.9, -6.6], "r²SCAN+rVV10": [-7.0, -6.7, -6.4], "optB88-vdW": [-5.8, -5.7, -5.5], "RPBE": [-24.5, -21.1, -18.6], "range": [18.7, 15.4, 13.1], "range_without_RPBE": [1.6, 1.2, 1.1]}}}, "in_rev-vdW-DF2": {"apart": {"Ru(C6H6)(chd)*": "C to 1 Al (×3)"}, "along_the_path": {"before": {"eV_against_the_top_on_the_structures_mesh": -1.16, "parting_C11–H13_Å": 1.11, "bonded": "no bond to the slab"}, "top": {"eV_against_the_top_on_the_structures_mesh": 0.0, "parting_C11–H13_Å": 1.59, "bonded": "C to 1 Al; H to 1 Al"}, "after": {"eV_against_the_top_on_the_structures_mesh": -0.97, "parting_C11–H13_Å": 2.7, "bonded": "C to 1 Al; H to 1 Ru"}}, "at_the_top": {"bonds_to_the_slab_Å": {"C11–Al(s)": [2.21], "H13–Al(s)": [1.77]}, "own_bonds_Å": {"Ru1–C2": 2.12, "Ru1–C4": 2.13, "C2–C4": 1.43, "Ru1–C6": 2.17, "C4–C6": 1.44, "C6–C8": 1.52, "C8–C11": 1.51, "Ru1–C14": 2.2, "C2–C14": 1.44, "C11–C14": 1.51, "Ru1–C16": 2.23, "Ru1–C18": 2.24, "C16–C18": 1.42, "Ru1–C20": 2.21, "C18–C20": 1.42, "Ru1–C22": 2.25, "C20–C22": 1.42, "Ru1–C24": 2.24, "C22–C24": 1.42, "Ru1–C26": 2.24, "C16–C26": 1.42, "C24–C26": 1.42}, "bader_charge_e": -0.69, "bader_charges_e": {"Ru1": 0.63, "C2": -0.11, "C4": -0.11, "C6": -0.11, "C8": 0.05, "C11": -0.38, "C14": -0.13, "C16": -0.07, "C18": -0.08, "C20": -0.07, "C22": -0.07, "C24": -0.09, "C26": -0.1}, "work_function_eV": {"the_layer_alone": 3.75, "with_it": 3.3}, "wavenumbers_cm-1": "1300i 28 39 46 47 68 108 132 150 179 255 300 339 352 369 381 405 420 433 469 539 566 599 603 616 638 776 804 824 827 839 847 853 862 879 893 905 910 927 928 970 975 989 992 999 1009 1034 1054 1083 1110 1110 1124 1127 1173 1201 1240 1290 1306 1337 1365 1378 1390 1406 1418 1420 1431 1478 1490 2514 2806 2893 2940 3020 3036 3040 3058 3072 3080 3086 3096 3103", "to_the_nearest_spectators_Å": ["H12–H(l) 2.08", "H23–H(l) 2.52", "H10–H(l) 3.58"], "structure_Å": "Ru1 0.00 0.00 3.92; C2 -2.08 0.33 4.12; H3 -2.47 1.17 4.69; C4 -1.74 -0.92 4.72; H5 -1.84 -1.08 5.80; C6 -1.11 -1.86 3.84; H7 -0.65 -2.74 4.30; C8 -1.69 -2.10 2.46; H9 -0.84 -2.49 1.82; H10 -2.44 -2.92 2.46; C11 -2.25 -0.82 1.89; H12 -3.36 -0.87 1.94; H13 -1.35 -0.69 0.58; C14 -1.80 0.37 2.70; H15 -1.92 1.35 2.22; C16 2.08 -0.76 4.18; H17 2.42 -1.79 4.10; C18 1.64 -0.25 5.42; H19 1.63 -0.89 6.30; C20 1.11 1.07 5.50; H21 0.72 1.44 6.45; C22 1.11 1.91 4.35; H23 0.71 2.92 4.41; C24 1.56 1.39 3.12; H25 1.50 2.00 2.21; C26 2.05 0.06 3.02; H27 2.44 -0.32 2.07; Al(s) -2.94 -0.71 -0.20; H(l) -5.21 -0.01 2.41; H(l) 2.13 4.84 3.60; H(l) -4.11 -6.08 2.18"}}, "notes": ["Ru(C6H6)(chd)* is bound differently on the clean face (no bond to the slab), so the two faces' values are of unlike states.", "In RPBE the reactant lies above the free molecule at this structure, so barriers and rates from that state mean little there."], "run_times": ["a search for a fragment's layers with the learned potential PET-MAD (269 atoms): 10,760 s on 16 vCPUs (AMD EPYC).", "anneals by molecular dynamics, and relaxations with a learned potential, and not DFT (165 atoms): 103 s on one shared H100.", "relaxations with a learned potential, and not DFT (165 atoms): 2 s on one shared H100.", "rev-vdW-DF2 relaxation of a slab in our DFT code, 4 runs (165 atoms): 365 to 1,271 s each on 16 vCPUs (AMD EPYC, Intel Xeon).", "rev-vdW-DF2 single point on a slab in our DFT code, with a search for lower electronic states, 4 runs (165 to 192 atoms): 59 to 445 s each on 16 vCPUs (AMD EPYC, Intel Xeon).", "a search for a fragment's poses with the learned potential PET-MAD (153 atoms): 1,210 s on 16 vCPUs (AMD EPYC).", "a search for a step's saddles with the learned potential PET-MAD, 2 runs (153 to 192 atoms): 4,520 to 5,930 s each on 16 vCPUs (AMD EPYC).", "a search for a fragment's poses among spectators with the learned potential PET-MAD (192 atoms): 662 s on 16 vCPUs (AMD EPYC).", "rev-vdW-DF2 search for a saddle and its ends in our DFT code, with the learned potential PET-MAD choosing the steps (192 atoms): 3,631 s on 16 vCPUs (AMD EPYC).", "r²SCAN+rVV10 single point on a slab in our DFT code, with a search for lower electronic states, 2 runs (165 to 192 atoms): 308 to 987 s each on 16 vCPUs (AMD EPYC, Intel Xeon).", "optB88-vdW single point on a slab in our DFT code, with a search for lower electronic states, 2 runs (165 to 192 atoms): 137 to 278 s each on 16 vCPUs (AMD EPYC, Intel Xeon).", "RPBE single point on a slab in our DFT code, with a search for lower electronic states, 2 runs (165 to 192 atoms): 87 to 91 s each on 16 vCPUs (AMD EPYC).", "rev-vdW-DF2 force constants of an adsorbate by finite differences in our DFT code, 5 runs (192 atoms): 1,071 to 1,459 s each on 16 vCPUs (AMD EPYC, Intel Xeon)."]}